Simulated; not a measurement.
{"formula": "Ba3GaAs3", "space_group": "Cmce", "property": "refractive index and optical absorption", "method": {"name": "r²SCAN+rVV10 by independent particles, moved to HSE06's gap, without excitons, local fields, phonons or spin–orbit coupling", "program": "dft", "known_error": "In our tests on 54 crystals with direct gaps over 1.2 eV, it missed the refractive index measured below the gap by 3% on average, while Abbe numbers were about a quarter too high, and absorption near the edge was often only half the measured."}, "notes": ["The onsets share the error of HSE06's gap. In our tests on 150 semiconductors to which it gave 1 to 4 eV, HSE06 missed the measured gap by 0.3 eV on average, and was up to about 1 eV too narrow in ionic ones."], "caution": "Some of these results are doubtful; see the notes after them.", "values": {"refractive_index_at_long_wavelengths": 3.0, "electronic_permittivity": 8.97, "refractive_index_at_589_nm": 3.56, "refractive_index_at_589_nm_by_polarisation": {"along a": 3.68, "along b": 3.5, "along c": 3.49}, "birefringence_at_long_wavelengths": 0.142, "birefringence_at_589_nm": 0.191, "abbe_number": null, "onset_of_direct_absorption_at_1_per_μm_eV": 1.25, "onset_above_band_gap_eV": 0.15, "onset_of_direct_absorption_at_10_per_μm_eV": 1.94, "direct_absorption_at_589_nm_per_μm": 15, "efficiency_of_an_ideal_solar_cell_0.5_μm_thick_by_direct_absorption_percent": 27.9}, "structure": {"cell": {"a": 19.939, "b": 6.829, "c": 13.324}, "sites": [["Ba", "8f", 0, 0.1783, 0.1494], ["Ba", "16g", 0.1748, 0.1925, 0.8708], ["Ga", "8d", 0.4153, 0, 0], ["As", "8f", 0, 0.2002, 0.4022], ["As", "16g", 0.1577, 0.1953, 0.6185]], "relaxed_in": "r²SCAN+rVV10", "starting_structure": "a calculated one from the Alexandria database"}, "ground_state": {"method": "r²SCAN+rVV10", "program": "dft", "energy_above_hull_meV_per_atom": 0, "magnetic_order": "none"}, "notes_on_the_results": {"notes": ["Every transition is moved up by 0.34 eV, which makes the least direct gap 1.10 eV, as in HSE06. That is also its band gap.", "The transition across r²SCAN+rVV10's least direct gap, at Γ, is weak: its Kane energy 2|p|²/m is 0.04 eV, as a mean over polarisations (0.00 along a, 0.11 along b and 0.00 along c). That is summed over the 2 transitions within about 0.03 eV of the lowest. The first transition at that point whose mean Kane energy is 1 eV or more lies 0.71 eV higher.", "Some polarisation reaches 1 per μm at 1.21 eV, and at 1.49 eV all of them do, a spread of 0.28 eV. By axis, it is first reached at 1.49 eV along a, 1.32 eV along b and 1.21 eV along c.", "Up to 8 eV, the mean ε₂, smoothed by 0.1 eV, has a peak of 10 at 4.6 eV.", "Light of 589 nm lies above the direct gap, so the index there is the real part of a complex one, which we haven't tested and which can change fast with the wavelength. The mean index doesn't rise from 656 nm to 486, where it is 3.58 and 3.39, so it has no Abbe number.", "Sunlight (AM1.5G) offers 44.2 mA/cm² above the band gap of 1.10 eV, of which a film 500 nm thick on a mirror, with no reflection at its front, absorbs 37.6. With only the radiative loss of a perfect absorber with that gap, a film's efficiency would be 27.9%.", "Spin–orbit coupling, which is left out, narrows the band gap by 0.05 eV, and may move the onsets by as much.", "The remaining notes are on the crystal's structure and ground state.", "At its size, the gap in r²SCAN+rVV10 is typically 20 to 40% too narrow, by our tests, and can be under half the real one."]}, "run_times": {"this_property": ["HSE06 single point with band energies (28 atoms, 12 k-points, bands at 3 k-points): 62 s on 32 vCPUs (Intel Xeon).", "r²SCAN+rVV10 single point with independent-particle optics (28 atoms, 45 k-points, 392 bands, k·p interpolation between the k-points): 80 s on 16 vCPUs (AMD EPYC).", "r²SCAN+rVV10 single point with independent-particle optics (28 atoms, 45 k-points, 1 k-point for the optics, 105 empty bands): 47 s on 16 vCPUs (AMD EPYC).", "Together these used 67 vCPU-minutes."]}}